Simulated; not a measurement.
{"formula": "AlF3", "space_group": "Cmcm", "property": "point defect", "of": {"defect": "Si on Al's site", "site": ["Al", "8d", 0.25, 0.25, 0]}, "method": {"name": "r²SCAN supercell at one k-point, searched from several starting structures in PBEsol, relaxed in VASP, given its energies by single points in our DFT code, corrected for its size, and set against HSE06's band edges", "program": "VASP 6.6.1 for the supercells' structures, with our DFT code for their energies, our DFT code for the band edges and the permittivity, and pydefect 0.10.1 for the correction", "known_error": "Twenty donors' levels were 0.15 eV from measured ones on average, but the seven deeper than 0.1 eV were 0.4 off and the worst 1.4; formation energies were 0.5 eV off for Schottky and Frenkel pairs, nearly all in halides, and a like calculation of neutral oxygen vacancies was 0.8 eV off. All those tests but the oxygen vacancies' had VASP's energies for the supercells, and not our DFT code's. The cells weren't relaxed again in our DFT code, which would usually change the energies only slightly."}, "notes": ["The remaining notes are on the crystal's structure and ground state.", "A real form can lie above another if it is made at high pressure or temperature. DFT can also misrank two forms, as r²SCAN puts rutile above anatase, and hcp Co above bcc.", "The gap of a halide in r²SCAN is typically 25 to 35% too narrow, by our tests."], "caution": "Some of these results are doubtful; see the notes after them.", "values": {"host_band_gap_eV": 10.26, "stable_charges": [1, -1], "transition_levels": [{"charges": "+1/-1", "above_valence_band_eV": 8.66, "below_conduction_band_eV": 1.6}], "formation_energy_with_fermi_level_at_valence_band_top_eV": {"+1": -5.41, "0": 3.76, "-1": 11.92}, "formation_energy_with_fermi_level_in_mid_gap_eV": -0.28, "growth_for_these_energies": {"favours_the_defect": "most", "chemical_potentials_from_elements_at_0_K_eV": {"Si": 0.0, "Al": -2.77}, "in_equilibrium_with": ["elemental Si", "solid SiF₄ from the Materials Project"]}}, "structure": {"cell": {"a": 6.927, "b": 11.936, "c": 7.083}, "sites": [["Al", "4a", 0, 0, 0], ["Al", "8d", 0.25, 0.25, 0], ["F", "4c", 0, 0.0274, 0.25], ["F", "8f", 0, 0.2861, 0.0355], ["F", "8g", 0.2223, 0.7269, 0.25], ["F", "16h", 0.1841, 0.1051, 0.5313]], "relaxed_in": "r²SCAN", "starting_structure": "a measured one from the Crystallography Open Database"}, "ground_state": {"method": "r²SCAN", "program": "our DFT code", "energy_above_hull_meV_per_atom": 8, "magnetic_order": "none"}, "notes_on_the_results": {"notes": ["Charges from +1 to −1 were calculated, in a supercell of 72 atoms whose images lie 9.9 Å apart. There, at one mean-value k-point, away from Γ, VASP relaxed ten defect structures with PBEsol, and then, with r²SCAN, the best at each charge that the defect held. A relaxation stops, often at its first step in the second functional, once it is predicted to gain under 4 meV more in the first or 8 meV in the second, and that gain is counted. One that runs out of steps may have up to 50 meV left. The size correction (after Kumagai and Oba) uses a static permittivity of 4.1 to 4.3 by axis. Of two sites it is on the one that is lowest at a charge of +1, by 0.01 eV in PBEsol. Its other charges were started only there, and on another site its levels may differ.", "Aligned by the mean electrostatic potential, HSE06's valence-band top lies 1.17 eV below r²SCAN's, and its conduction-band bottom 0.16 eV above r²SCAN's, whose gap is 8.92 eV with the supercell's settings. Unless it is said below, a deep level stays put while those edges move, so its depth changes by that edge's shift.", "The formation energies and levels are from single points in our DFT code with r²SCAN, at the same k-point, on the structures that VASP relaxed: the perfect cell's and the defect's at charges of +1, 0 and −1. The elements' energies are our DFT code's too, as the chemical potentials are. The structures, the spins and the orbitals that decide which states count are VASP's. So are r²SCAN's own gap and band edges above.", "The level (+1/−1) takes more than one electron at once (negative U), and there the charge 0 lies 0.50 eV higher.", "At a charge of +1, it has 6 F at 1.71 Å, where Al had 6 F at 1.80 Å. At a charge of −1, it has 5 F at 1.89 to 2.23 Å, where Al had 6 F at 1.80 Å (of which 1 F is now 2.35 Å away), and 2 F atoms have moved 0.7 to 0.8 Å away from the defect's site.", "F₂ is taken as no richer than at 1000 K and 1 bar, and all else is at 0 K. With the Fermi level less than 5.41 eV above the valence-band top its energy is below zero, so it would form until it had pushed the Fermi level back.", "Only the nearest neighbours are listed, so longer bonds may be left out. HSE06 often makes so wide a gap too narrow, by a few tenths of an eV or, in the widest, by over 2 eV, so levels may lie further from one edge or both than is given, and one just inside the true gap may be missed. The edges' error also passes into the formation energies of charged states, and of those with a shallow or localised carrier.", "The remaining notes are on the crystal's structure and ground state.", "The crystal lies 8 meV per atom above another structure of this formula, a measured one (COD 1000467) in space group R-3c."]}, "run_times": {"this_property": ["Our DFT code, r²SCAN single point, 5 runs: from 9 s (24 atoms, 36 k-points) to 73 s (72 atoms, 1 k-point, spin-polarised) on 4 vCPUs, summing to 2.9 min.", "Our DFT code, HSE06 single point with band energies (24 atoms, 3×3×3 k-mesh, bands at 1 k-point): 30 s on 16 vCPUs (AMD EPYC).", "Our DFT code, r²SCAN single point with band energies (24 atoms, 84 k-points, bands at 4 k-points): 16 s on 4 vCPUs (AMD EPYC).", "Our DFT code, r²SCAN DFPT Γ-point phonons, permittivity and Born charges with their ground state (24 atoms, 36 k-points, further k-points of its own for the field's response): 34 s on 16 vCPUs (AMD EPYC).", "pydefect, finite-size charge corrections, 10 runs: 2 to 4 s each on 4 vCPUs (AMD EPYC), summing to 27 s.", "Its runs, timed or not, include those on the perfect crystal, and any on an element, but not those behind its hull of competing phases."]}}